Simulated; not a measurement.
{"material": "amorphous Pr₀.₆Al₀.₄O₁.₅ on GaN", "family": "amorphous insulators on GaN and silicon carbide", "design": {"channel": "GaN", "host": "Pr", "guest": "Al", "share": 0.4, "nitrogen": 0}, "what": "one periodic stack of amorphous Pr₀.₆Al₀.₄O₁.₅ and GaN(0001), with two interfaces", "formula": "Al17Ga120Pr25H18N120O72", "method": "Quenched from the melt with the learned potential PET-MAD, and partly relaxed in r²SCAN (our DFT code) with the channel's inner planes held. The barriers use this stack's line-up, HSE06 edges for the channel, and dielectric-dependent PBE0 edges for the vibrating glass. The channel is two mirrored halves, whose backs are capped with hydrogen and face each other across a gap.", "check_against_measurements": {"summary": "Barriers for holes were compared with 18 photoemission values from three groups, mostly of simple oxides on GaN. A change of insulator within one group's values was 0.63 eV off, against 1.03 eV for predicting no change, but among the metal oxides alone it was hardly better than predicting no change. Barriers for electrons failed the same check (1.6 eV off, no better than no change), and oxynitrides, the interface's own dipole and the other properties are unchecked.", "properties": {"barrier for holes": {"bar": "missed, with an error in a change of 0.63 eV, where 0.5 was allowed and predicting no change gives 1.03", "least_change_taken_as_resolved": "0.65 eV"}}, "failed": {"barrier for electrons": "an error in a change of 1.63 eV, against a bar of 0.50 and 1.60 for predicting no change"}}, "known_limit": "Against 12 measured cases on GaN and SiC, ten of this method's conduction edges were within about 0.8 eV, as often high as low. MgO's was about 3 eV too low, and that of an oxide of Al and Ti 1.5 eV too high. So a change in the barrier for electrons between insulators was no better than predicting none. Where our DFT code holds a lanthanide's 4f shell in the core, it uses pslibrary's PAW files with an added f projector. That projector was set by agreement with VASP, so a repeat in VASP isn't wholly independent.", "caveats": ["The learned potential treated Pr as La. DFT has Pr with its 4f shell in the core, so the edges leave out any 4f levels.", "By our own rule, a cell is partly crystallised if its cations' strongest Bragg peak is over half a perfect crystal's. Glassy ones have 0.15 to 0.4 of it, and some lie between.", "The hybrid's gaps of these glasses can miss those of real films by about 2 eV either way. Silica's is 9.9 eV against a measured 8.9 (Afanas'ev and Stesmans, 2000), and MgO's barriers on GaN are 2.3 eV for holes and 0.1 for electrons, against a measured 1.2 and 2.8 (Supardan and colleagues, 2019)."], "quench_ps": 14.1, "partly_crystallised": false, "strongest_bragg_peak_of_the_cations": 0.305, "barriers_ev": {"electrons": 1.869, "holes": 0.73}, "r2scan_gap_at_one_k_point_ev": 2.382, "largest_force_left_ev_angstrom": 0.033, "structure_from_learned_potential": {"lattice_angstrom": [[9.567, 5.524, 0.0], [-9.567, 5.524, 0.0], [0.0, 0.0, 47.001]], "sites_fractional": [["Ga", 0.9949, 0.4992, 0.5962], ["Ga", 0.1708, 0.8293, 0.596], ["Ga", 0.9958, 0.001, 0.5941], ["Ga", 0.1651, 0.3327, 0.5947], ["Ga", 0.3267, 0.6593, 0.5959], ["Ga", 0.3256, 0.1615, 0.5977], ["Ga", 0.5016, 0.5047, 0.5975], ["Ga", 0.6635, 0.8333, 0.588], ["Ga", 0.4955, 0.0025, 0.5985], ["Ga", 0.6631, 0.3331, 0.5997], ["Ga", 0.8379, 0.6687, 0.5996], ["Ga", 0.8321, 0.1698, 0.5961], ["N", 0.1638, 0.6618, 0.5818], ["N", 0.3325, 0.0003, 0.5827], ["N", 0.1632, 0.1664, 0.5822], ["N", 0.3338, 0.4977, 0.5826], ["N", 0.4942, 0.8316, 0.584], ["N", 0.4962, 0.3329, 0.5849], ["N", 0.671, 0.6691, 0.5833], ["N", 0.8288, 0.0018, 0.5817], ["N", 0.6642, 0.1671, 0.5842], ["N", 0.8278, 0.4996, 0.5842], ["N", 0.002, 0.8347, 0.5839], ["N", 0.9978, 0.3332, 0.5823], ["Ga", 0.1658, 0.6658, 0.541], ["Ga", 0.3332, 0.0004, 0.5417], ["Ga", 0.1675, 0.1672, 0.541], ["Ga", 0.3338, 0.4995, 0.5413], ["Ga", 0.4968, 0.8336, 0.541], ["Ga", 0.4997, 0.3327, 0.5427], ["Ga", 0.6677, 0.6644, 0.541], ["Ga", 0.8347, 0.0024, 0.5399], ["Ga", 0.6661, 0.1673, 0.5423], ["Ga", 0.8321, 0.4994, 0.5424], ["Ga", 0.0002, 0.8326, 0.542], ["Ga", 0.9999, 0.3338, 0.5412], ["N", 0.0, 0.5, 0.5281], ["N", 0.1667, 0.8333, 0.5281], ["N", 0.0, 0.0, 0.5281], ["N", 0.1667, 0.3333, 0.5281], ["N", 0.3333, 0.6667, 0.5281], ["N", 0.3333, 0.1667, 0.5281], ["N", 0.5, 0.5, 0.5281], ["N", 0.6667, 0.8333, 0.5281], ["N", 0.5, 0.0, 0.5281], ["N", 0.6667, 0.3333, 0.5281], ["N", 0.8333, 0.6667, 0.5281], ["N", 0.8333, 0.1667, 0.5281], ["Ga", 0.0, 0.5, 0.4864], ["Ga", 0.1667, 0.8333, 0.4864], ["Ga", 0.0, 0.0, 0.4864], ["Ga", 0.1667, 0.3333, 0.4864], ["Ga", 0.3333, 0.6667, 0.4864], ["Ga", 0.3333, 0.1667, 0.4864], ["Ga", 0.5, 0.5, 0.4864], ["Ga", 0.6667, 0.8333, 0.4864], ["Ga", 0.5, 0.0, 0.4864], ["Ga", 0.6667, 0.3333, 0.4864], ["Ga", 0.8333, 0.6667, 0.4864], ["Ga", 0.8333, 0.1667, 0.4864], ["N", 0.1667, 0.6667, 0.4728], ["N", 0.3333, 1.0, 0.4728], ["N", 0.1667, 0.1667, 0.4728], ["N", 0.3333, 0.5, 0.4728], ["N", 0.5, 0.8333, 0.4728], ["N", 0.5, 0.3333, 0.4728], ["N", 0.6667, 0.6667, 0.4728], ["N", 0.8333, 1.0, 0.4728], ["N", 0.6667, 0.1667, 0.4728], ["N", 0.8333, 0.5, 0.4728], ["N", 0.0, 0.8333, 0.4728], ["N", 1.0, 0.3333, 0.4728], ["Ga", 0.1667, 0.6667, 0.4312], ["Ga", 0.3333, 1.0, 0.4312], ["Ga", 0.1667, 0.1667, 0.4312], ["Ga", 0.3333, 0.5, 0.4312], ["Ga", 0.5, 0.8333, 0.4312], ["Ga", 0.5, 0.3333, 0.4312], ["Ga", 0.6667, 0.6667, 0.4312], ["Ga", 0.8333, 1.0, 0.4312], ["Ga", 0.6667, 0.1667, 0.4312], ["Ga", 0.8333, 0.5, 0.4312], ["Ga", 0.0, 0.8333, 0.4312], ["Ga", 1.0, 0.3333, 0.4312], ["N", 0.0, 0.5, 0.4176], ["N", 0.1667, 0.8333, 0.4176], ["N", 0.0, 0.0, 0.4176], ["N", 0.1667, 0.3333, 0.4176], ["N", 0.3333, 0.6667, 0.4176], ["N", 0.3333, 0.1667, 0.4176], ["N", 0.5, 0.5, 0.4176], ["N", 0.6667, 0.8333, 0.4176], ["N", 0.5, 0.0, 0.4176], ["N", 0.6667, 0.3333, 0.4176], ["N", 0.8333, 0.6667, 0.4176], ["N", 0.8333, 0.1667, 0.4176], ["Ga", 0.0, 0.5, 0.3759], ["Ga", 0.1667, 0.8333, 0.3759], ["Ga", 0.0, 0.0, 0.3759], ["Ga", 0.1667, 0.3333, 0.3759], ["Ga", 0.3333, 0.6667, 0.3759], ["Ga", 0.3333, 0.1667, 0.3759], ["Ga", 0.5, 0.5, 0.3759], ["Ga", 0.6667, 0.8333, 0.3759], ["Ga", 0.5, 0.0, 0.3759], ["Ga", 0.6667, 0.3333, 0.3759], ["Ga", 0.8333, 0.6667, 0.3759], ["Ga", 0.8333, 0.1667, 0.3759], ["N", 0.1667, 0.6667, 0.3623], ["N", 0.3333, 1.0, 0.3623], ["N", 0.1667, 0.1667, 0.3623], ["N", 0.3333, 0.5, 0.3623], ["N", 0.5, 0.8333, 0.3623], ["N", 0.5, 0.3333, 0.3623], ["N", 0.6667, 0.6667, 0.3623], ["N", 0.8333, 1.0, 0.3623], ["N", 0.6667, 0.1667, 0.3623], ["N", 0.8333, 0.5, 0.3623], ["N", 0.0, 0.8333, 0.3623], ["N", 1.0, 0.3333, 0.3623], ["H", 0.3333, 1.0, 0.3406], ["H", 0.1667, 0.1667, 0.3406], ["H", 0.3333, 0.5, 0.3406], ["H", 0.5, 0.8333, 0.3406], ["H", 0.6667, 0.6667, 0.3406], ["H", 0.6667, 0.1667, 0.3406], ["H", 0.8333, 0.5, 0.3406], ["H", 0.0, 0.8333, 0.3406], ["H", 1.0, 0.3333, 0.3406], ["Ga", 0.0051, 0.5043, 0.9958], ["Ga", 0.1706, 0.8343, 0.0015], ["Ga", 0.999, 0.9999, 0.0005], ["Ga", 0.1608, 0.3298, 0.0003], ["Ga", 0.3349, 0.6649, 0.0029], ["Ga", 0.3326, 0.1667, 0.9999], ["Ga", 0.5017, 0.5004, 0.002], ["Ga", 0.6673, 0.8325, 0.0026], ["Ga", 0.4993, 0.9985, 0.0035], ["Ga", 0.665, 0.3316, 0.999], ["Ga", 0.8331, 0.6653, 0.998], ["Ga", 0.8318, 0.1668, 0.0024], ["N", 0.1674, 0.6653, 0.0142], ["N", 0.3344, 0.0024, 0.0146], ["N", 0.1665, 0.166, 0.0137], ["N", 0.3298, 0.4947, 0.014], ["N", 0.5002, 0.8323, 0.0154], ["N", 0.5002, 0.333, 0.0138], ["N", 0.6694, 0.6673, 0.0142], ["N", 0.833, 0.9996, 0.0147], ["N", 0.6668, 0.1682, 0.0146], ["N", 0.8351, 0.4981, 0.0114], ["N", 0.0005, 0.8331, 0.0128], ["N", 0.9979, 0.3362, 0.013], ["Ga", 0.1657, 0.6656, 0.0554], ["Ga", 0.333, 0.0005, 0.0559], ["Ga", 0.167, 0.1666, 0.0553], ["Ga", 0.3326, 0.4987, 0.0557], ["Ga", 0.5001, 0.8332, 0.0565], ["Ga", 0.5003, 0.3329, 0.0553], ["Ga", 0.6679, 0.6667, 0.0556], ["Ga", 0.8337, 0.0, 0.056], ["Ga", 0.6672, 0.1679, 0.0559], ["Ga", 0.8343, 0.4997, 0.0539], ["Ga", 0.9995, 0.8329, 0.0549], ["Ga", 0.0002, 0.3351, 0.055], ["N", 0.0, 0.5, 0.0689], ["N", 0.1667, 0.8333, 0.0689], ["N", 0.0, 0.0, 0.0689], ["N", 0.1667, 0.3333, 0.0689], ["N", 0.3333, 0.6667, 0.0689], ["N", 0.3333, 0.1667, 0.0689], ["N", 0.5, 0.5, 0.0689], ["N", 0.6667, 0.8333, 0.0689], ["N", 0.5, 0.0, 0.0689], ["N", 0.6667, 0.3333, 0.0689], ["N", 0.8333, 0.6667, 0.0689], ["N", 0.8333, 0.1667, 0.0689], ["Ga", 0.0, 0.5, 0.1105], ["Ga", 0.1667, 0.8333, 0.1105], ["Ga", 0.0, 0.0, 0.1105], ["Ga", 0.1667, 0.3333, 0.1105], ["Ga", 0.3333, 0.6667, 0.1105], ["Ga", 0.3333, 0.1667, 0.1105], ["Ga", 0.5, 0.5, 0.1105], ["Ga", 0.6667, 0.8333, 0.1105], ["Ga", 0.5, 0.0, 0.1105], ["Ga", 0.6667, 0.3333, 0.1105], ["Ga", 0.8333, 0.6667, 0.1105], ["Ga", 0.8333, 0.1667, 0.1105], ["N", 0.1667, 0.6667, 0.1241], ["N", 0.3333, 1.0, 0.1241], ["N", 0.1667, 0.1667, 0.1241], ["N", 0.3333, 0.5, 0.1241], ["N", 0.5, 0.8333, 0.1241], ["N", 0.5, 0.3333, 0.1241], ["N", 0.6667, 0.6667, 0.1241], ["N", 0.8333, 1.0, 0.1241], ["N", 0.6667, 0.1667, 0.1241], ["N", 0.8333, 0.5, 0.1241], ["N", 0.0, 0.8333, 0.1241], ["N", 1.0, 0.3333, 0.1241], ["Ga", 0.1667, 0.6667, 0.1658], ["Ga", 0.3333, 1.0, 0.1658], ["Ga", 0.1667, 0.1667, 0.1658], ["Ga", 0.3333, 0.5, 0.1658], ["Ga", 0.5, 0.8333, 0.1658], ["Ga", 0.5, 0.3333, 0.1658], ["Ga", 0.6667, 0.6667, 0.1658], ["Ga", 0.8333, 1.0, 0.1658], ["Ga", 0.6667, 0.1667, 0.1658], ["Ga", 0.8333, 0.5, 0.1658], ["Ga", 0.0, 0.8333, 0.1658], ["Ga", 1.0, 0.3333, 0.1658], ["N", 0.0, 0.5, 0.1794], ["N", 0.1667, 0.8333, 0.1794], ["N", 0.0, 0.0, 0.1794], ["N", 0.1667, 0.3333, 0.1794], ["N", 0.3333, 0.6667, 0.1794], ["N", 0.3333, 0.1667, 0.1794], ["N", 0.5, 0.5, 0.1794], ["N", 0.6667, 0.8333, 0.1794], ["N", 0.5, 0.0, 0.1794], ["N", 0.6667, 0.3333, 0.1794], ["N", 0.8333, 0.6667, 0.1794], ["N", 0.8333, 0.1667, 0.1794], ["Ga", 0.0, 0.5, 0.221], ["Ga", 0.1667, 0.8333, 0.221], ["Ga", 0.0, 0.0, 0.221], ["Ga", 0.1667, 0.3333, 0.221], ["Ga", 0.3333, 0.6667, 0.221], ["Ga", 0.3333, 0.1667, 0.221], ["Ga", 0.5, 0.5, 0.221], ["Ga", 0.6667, 0.8333, 0.221], ["Ga", 0.5, 0.0, 0.221], ["Ga", 0.6667, 0.3333, 0.221], ["Ga", 0.8333, 0.6667, 0.221], ["Ga", 0.8333, 0.1667, 0.221], ["N", 0.1667, 0.6667, 0.2347], ["N", 0.3333, 1.0, 0.2347], ["N", 0.1667, 0.1667, 0.2347], ["N", 0.3333, 0.5, 0.2347], ["N", 0.5, 0.8333, 0.2347], ["N", 0.5, 0.3333, 0.2347], ["N", 0.6667, 0.6667, 0.2347], ["N", 0.8333, 1.0, 0.2347], ["N", 0.6667, 0.1667, 0.2347], ["N", 0.8333, 0.5, 0.2347], ["N", 0.0, 0.8333, 0.2347], ["N", 1.0, 0.3333, 0.2347], ["H", 0.3333, 1.0, 0.2564], ["H", 0.1667, 0.1667, 0.2564], ["H", 0.3333, 0.5, 0.2564], ["H", 0.5, 0.8333, 0.2564], ["H", 0.6667, 0.6667, 0.2564], ["H", 0.6667, 0.1667, 0.2564], ["H", 0.8333, 0.5, 0.2564], ["H", 0.0, 0.8333, 0.2564], ["H", 1.0, 0.3333, 0.2564], ["O", 0.4908, 0.997, 0.6371], ["O", 0.1265, 0.2866, 0.7996], ["O", 0.3499, 0.9521, 0.7337], ["O", 0.0006, 0.4908, 0.635], ["O", 0.4141, 0.9499, 0.867], ["O", 0.8471, 0.8438, 0.9016], ["Pr", 0.9354, 0.5763, 0.6778], ["Al", 0.9782, 0.1554, 0.9475], ["O", 0.9729, 0.0155, 0.6328], ["Pr", 0.7002, 0.7253, 0.6677], ["O", 0.2294, 0.0939, 0.8123], ["O", 0.1952, 0.8319, 0.9629], ["Al", 0.2101, 0.6912, 0.9491], ["O", 0.2688, 0.584, 0.8418], ["O", 0.1271, 0.3007, 0.9611], ["O", 0.5746, 0.2444, 0.779], ["O", 0.6618, 0.77, 0.7181], ["Al", 0.5039, 0.6744, 0.9483], ["O", 0.9127, 0.8417, 0.8187], ["Pr", 0.8806, 0.7328, 0.8624], ["Pr", 0.0241, 0.852, 0.9329], ["O", 0.1491, 0.6628, 0.7908], ["O", 0.111, 0.1683, 0.854], ["Al", 0.8106, 0.9749, 0.8967], ["Pr", 0.3319, 0.0928, 0.7699], ["Pr", 0.8962, 0.0371, 0.8193], ["O", 0.5218, 0.0159, 0.9637], ["Pr", 0.9636, 0.7118, 0.789], ["O", 0.5255, 0.5378, 0.6359], ["O", 0.9267, 0.6437, 0.9045], ["Al", 0.177, 0.1974, 0.7058], ["O", 0.5033, 0.5252, 0.9632], ["O", 0.9666, 0.1395, 0.9093], ["O", 0.1229, 0.1935, 0.7409], ["O", 0.8325, 0.6642, 0.9594], ["O", 0.3884, 0.3592, 0.769], ["O", 0.6061, 0.9145, 0.6785], ["O", 0.4119, 0.7277, 0.7157], ["O", 0.8502, 0.0033, 0.771], ["Pr", 0.6791, 0.1531, 0.6659], ["Pr", 0.0208, 0.4413, 0.8136], ["Al", 0.147, 0.4846, 0.6479], ["O", 0.3052, 0.6229, 0.6345], ["O", 0.3501, 0.6709, 0.9626], ["O", 0.6777, 0.9912, 0.9137], ["Pr", 0.3251, 0.3577, 0.9319], ["O", 0.7891, 0.3578, 0.9005], ["Al", 0.4854, 0.1448, 0.9482], ["O", 0.0275, 0.1683, 0.6851], ["O", 0.8213, 0.1374, 0.9622], ["O", 0.9893, 0.0128, 0.9611], ["O", 0.032, 0.6389, 0.8469], ["O", 0.0902, 0.8705, 0.7492], ["Al", 0.2185, 0.2385, 0.8233], ["Pr", 0.5986, 0.4363, 0.8102], ["O", 0.8377, 0.4777, 0.7988], ["Pr", 0.7585, 0.4082, 0.7465], ["Al", 0.5756, 0.1308, 0.8065], ["O", 0.2465, 0.7422, 0.9131], ["Al", 0.3292, 0.9171, 0.9004], ["O", 0.621, 0.5182, 0.6939], ["Pr", 0.682, 0.1551, 0.8764], ["O", 0.4655, 0.0858, 0.9134], ["O", 0.4602, 0.3459, 0.8968], ["O", 0.8729, 0.2798, 0.7593], ["O", 0.9862, 0.554, 0.7327], ["Al", 0.5832, 0.8747, 0.7151], ["O", 0.6338, 0.3047, 0.9596], ["Pr", 0.0126, 0.3458, 0.719], ["O", 0.1309, 0.5181, 0.6833], ["Pr", 0.3532, 0.8003, 0.6666], ["O", 0.2123, 0.0635, 0.6998], ["O", 0.6502, 0.3192, 0.6388], ["O", 0.7818, 0.0062, 0.8619], ["Pr", 0.2818, 0.7882, 0.8319], ["O", 0.1853, 0.8116, 0.6342], ["O", 0.223, 0.4755, 0.75], ["Al", 0.0581, 0.2519, 0.8785], ["O", 0.8581, 0.6898, 0.6383], ["O", 0.3839, 0.3572, 0.8361], ["O", 0.6383, 0.8353, 0.9626], ["O", 0.4137, 0.9795, 0.8007], ["O", 0.3231, 0.3582, 0.6984], ["Pr", 0.8739, 0.863, 0.7381], ["O", 0.1587, 0.7881, 0.6928], ["Pr", 0.7109, 0.4882, 0.9251], ["Pr", 0.0322, 0.5205, 0.8909], ["O", 0.751, 0.6217, 0.7614], ["O", 0.6592, 0.0246, 0.7356], ["O", 0.8073, 0.3433, 0.6977], ["O", 0.3446, 0.1646, 0.9604], ["O", 0.9098, 0.804, 0.6913], ["Pr", 0.0969, 0.9288, 0.6568], ["O", 0.1425, 0.3293, 0.6352], ["O", 0.6547, 0.5851, 0.8482], ["O", 0.1995, 0.395, 0.8948], ["O", 0.8498, 0.1706, 0.6359], ["O", 0.4827, 0.6161, 0.9139], ["Pr", 0.4758, 0.5386, 0.7291], ["O", 0.715, 0.1004, 0.8023], ["O", 0.292, 0.1455, 0.636], ["O", 0.9582, 0.3122, 0.8595], ["O", 0.5786, 0.2259, 0.8377], ["Al", 0.7633, 0.0982, 0.7656], ["Pr", 0.4634, 0.3416, 0.6614], ["Al", 0.1946, 0.9181, 0.7179], ["O", 0.1942, 0.9585, 0.8943], ["Al", 0.6597, 0.9967, 0.9496], ["O", 0.0515, 0.5386, 0.9574], ["Pr", 0.2242, 0.6929, 0.7433], ["Al", 0.9995, 0.1698, 0.6485], ["Pr", 0.4306, 0.5474, 0.8674], ["Pr", 0.3605, 0.1558, 0.8663], ["Al", 0.215, 0.3284, 0.7662]]}, "structure_after_r2scan": {"lattice_angstrom": [[9.567, 5.524, 0.0], [-9.567, 5.524, 0.0], [0.0, 0.0, 47.001]], "sites_fractional": [["Ga", 0.9961, 0.4995, 0.5969], ["Ga", 0.1727, 0.8295, 0.5966], ["Ga", 0.9976, 0.0009, 0.5946], ["Ga", 0.1669, 0.3336, 0.5948], ["Ga", 0.3283, 0.6604, 0.5962], ["Ga", 0.3263, 0.1616, 0.5987], ["Ga", 0.5037, 0.5056, 0.598], ["Ga", 0.6647, 0.8338, 0.5889], ["Ga", 0.4966, 0.0026, 0.5994], ["Ga", 0.6639, 0.3315, 0.6005], ["Ga", 0.8402, 0.6697, 0.6004], ["Ga", 0.8336, 0.17, 0.5964], ["N", 0.1647, 0.6618, 0.582], ["N", 0.3342, 0.0012, 0.5831], ["N", 0.1646, 0.167, 0.5824], ["N", 0.3358, 0.4987, 0.5827], ["N", 0.4955, 0.8321, 0.584], ["N", 0.4976, 0.333, 0.5853], ["N", 0.673, 0.67, 0.5835], ["N", 0.8306, 0.0021, 0.582], ["N", 0.6655, 0.1667, 0.5844], ["N", 0.8287, 0.4995, 0.5847], ["N", 0.0039, 0.8352, 0.584], ["N", 0.9991, 0.3338, 0.5824], ["Ga", 0.1657, 0.6659, 0.5414], ["Ga", 0.3335, 0.0006, 0.5422], ["Ga", 0.1678, 0.1672, 0.5414], ["Ga", 0.334, 0.4997, 0.5416], ["Ga", 0.497, 0.8338, 0.5414], ["Ga", 0.4997, 0.3325, 0.5432], ["Ga", 0.668, 0.6647, 0.5414], ["Ga", 0.8348, 0.0024, 0.5404], ["Ga", 0.666, 0.1672, 0.5427], ["Ga", 0.832, 0.4994, 0.5429], ["Ga", 0.0005, 0.8326, 0.5423], ["Ga", 1.0, 0.334, 0.5414], ["N", 0.0, 0.5, 0.5281], ["N", 0.1667, 0.8333, 0.5281], ["N", 0.0, 0.0, 0.5281], ["N", 0.1667, 0.3333, 0.5281], ["N", 0.3333, 0.6667, 0.5281], ["N", 0.3333, 0.1667, 0.5281], ["N", 0.5, 0.5, 0.5281], ["N", 0.6667, 0.8333, 0.5281], ["N", 0.5, 0.0, 0.5281], ["N", 0.6667, 0.3333, 0.5281], ["N", 0.8333, 0.6667, 0.5281], ["N", 0.8333, 0.1667, 0.5281], ["Ga", 0.0, 0.5, 0.4864], ["Ga", 0.1667, 0.8333, 0.4864], ["Ga", 0.0, 0.0, 0.4864], ["Ga", 0.1667, 0.3333, 0.4864], ["Ga", 0.3333, 0.6667, 0.4864], ["Ga", 0.3333, 0.1667, 0.4864], ["Ga", 0.5, 0.5, 0.4864], ["Ga", 0.6667, 0.8333, 0.4864], ["Ga", 0.5, 0.0, 0.4864], ["Ga", 0.6667, 0.3333, 0.4864], ["Ga", 0.8333, 0.6667, 0.4864], ["Ga", 0.8333, 0.1667, 0.4864], ["N", 0.1667, 0.6667, 0.4728], ["N", 0.3333, 1.0, 0.4728], ["N", 0.1667, 0.1667, 0.4728], ["N", 0.3333, 0.5, 0.4728], ["N", 0.5, 0.8333, 0.4728], ["N", 0.5, 0.3333, 0.4728], ["N", 0.6667, 0.6667, 0.4728], ["N", 0.8333, 1.0, 0.4728], ["N", 0.6667, 0.1667, 0.4728], ["N", 0.8333, 0.5, 0.4728], ["N", 0.0, 0.8333, 0.4728], ["N", 1.0, 0.3333, 0.4728], ["Ga", 0.1667, 0.6667, 0.4312], ["Ga", 0.3333, 1.0, 0.4312], ["Ga", 0.1667, 0.1667, 0.4312], ["Ga", 0.3333, 0.5, 0.4312], ["Ga", 0.5, 0.8333, 0.4312], ["Ga", 0.5, 0.3333, 0.4312], ["Ga", 0.6667, 0.6667, 0.4312], ["Ga", 0.8333, 1.0, 0.4312], ["Ga", 0.6667, 0.1667, 0.4312], ["Ga", 0.8333, 0.5, 0.4312], ["Ga", 0.0, 0.8333, 0.4312], ["Ga", 1.0, 0.3333, 0.4312], ["N", 0.0, 0.5, 0.4176], ["N", 0.1667, 0.8333, 0.4176], ["N", 0.0, 0.0, 0.4176], ["N", 0.1667, 0.3333, 0.4176], ["N", 0.3333, 0.6667, 0.4176], ["N", 0.3333, 0.1667, 0.4176], ["N", 0.5, 0.5, 0.4176], ["N", 0.6667, 0.8333, 0.4176], ["N", 0.5, 0.0, 0.4176], ["N", 0.6667, 0.3333, 0.4176], ["N", 0.8333, 0.6667, 0.4176], ["N", 0.8333, 0.1667, 0.4176], ["Ga", 0.0, 0.5, 0.3759], ["Ga", 0.1667, 0.8333, 0.3759], ["Ga", 0.0, 0.0, 0.3759], ["Ga", 0.1667, 0.3333, 0.3759], ["Ga", 0.3333, 0.6667, 0.3759], ["Ga", 0.3333, 0.1667, 0.3759], ["Ga", 0.5, 0.5, 0.3759], ["Ga", 0.6667, 0.8333, 0.3759], ["Ga", 0.5, 0.0, 0.3759], ["Ga", 0.6667, 0.3333, 0.3759], ["Ga", 0.8333, 0.6667, 0.3759], ["Ga", 0.8333, 0.1667, 0.3759], ["N", 0.1667, 0.6667, 0.3623], ["N", 0.3333, 1.0, 0.3623], ["N", 0.1667, 0.1667, 0.3623], ["N", 0.3333, 0.5, 0.3623], ["N", 0.5, 0.8333, 0.3623], ["N", 0.5, 0.3333, 0.3623], ["N", 0.6667, 0.6667, 0.3623], ["N", 0.8333, 1.0, 0.3623], ["N", 0.6667, 0.1667, 0.3623], ["N", 0.8333, 0.5, 0.3623], ["N", 0.0, 0.8333, 0.3623], ["N", 1.0, 0.3333, 0.3623], ["H", 0.3333, 1.0, 0.3406], ["H", 0.1667, 0.1667, 0.3406], ["H", 0.3333, 0.5, 0.3406], ["H", 0.5, 0.8333, 0.3406], ["H", 0.6667, 0.6667, 0.3406], ["H", 0.6667, 0.1667, 0.3406], ["H", 0.8333, 0.5, 0.3406], ["H", 0.0, 0.8333, 0.3406], ["H", 1.0, 0.3333, 0.3406], ["Ga", 0.0059, 0.5046, 0.9958], ["Ga", 0.1706, 0.8347, 0.0008], ["Ga", 0.9996, 0.9995, 0.9997], ["Ga", 0.1616, 0.3297, 0.9996], ["Ga", 0.3352, 0.6655, 0.0023], ["Ga", 0.3335, 0.1676, 0.9993], ["Ga", 0.5018, 0.5008, 0.0017], ["Ga", 0.668, 0.8328, 0.002], ["Ga", 0.5002, 0.9988, 0.0029], ["Ga", 0.6659, 0.3321, 0.9986], ["Ga", 0.833, 0.6643, 0.9972], ["Ga", 0.8326, 0.167, 0.0016], ["N", 0.1685, 0.6665, 0.0141], ["N", 0.3352, 0.0028, 0.0142], ["N", 0.167, 0.1657, 0.0134], ["N", 0.3298, 0.4953, 0.0138], ["N", 0.501, 0.8328, 0.0151], ["N", 0.5011, 0.3337, 0.0136], ["N", 0.67, 0.6678, 0.014], ["N", 0.8339, 0.9998, 0.0143], ["N", 0.6678, 0.1682, 0.0143], ["N", 0.8357, 0.4981, 0.0114], ["N", 0.0004, 0.8328, 0.0125], ["N", 0.9988, 0.3359, 0.0128], ["Ga", 0.1659, 0.666, 0.0552], ["Ga", 0.3331, 0.0006, 0.0555], ["Ga", 0.167, 0.1666, 0.0549], ["Ga", 0.3324, 0.4987, 0.0554], ["Ga", 0.5001, 0.8333, 0.0562], ["Ga", 0.5003, 0.333, 0.055], ["Ga", 0.6681, 0.6668, 0.0553], ["Ga", 0.8338, 0.0, 0.0556], ["Ga", 0.6673, 0.168, 0.0555], ["Ga", 0.8342, 0.4998, 0.0537], ["Ga", 0.9994, 0.8329, 0.0544], ["Ga", 0.0003, 0.335, 0.0546], ["N", 0.0, 0.5, 0.0689], ["N", 0.1667, 0.8333, 0.0689], ["N", 0.0, 0.0, 0.0689], ["N", 0.1667, 0.3333, 0.0689], ["N", 0.3333, 0.6667, 0.0689], ["N", 0.3333, 0.1667, 0.0689], ["N", 0.5, 0.5, 0.0689], ["N", 0.6667, 0.8333, 0.0689], ["N", 0.5, 0.0, 0.0689], ["N", 0.6667, 0.3333, 0.0689], ["N", 0.8333, 0.6667, 0.0689], ["N", 0.8333, 0.1667, 0.0689], ["Ga", 0.0, 0.5, 0.1105], ["Ga", 0.1667, 0.8333, 0.1105], ["Ga", 0.0, 0.0, 0.1105], ["Ga", 0.1667, 0.3333, 0.1105], ["Ga", 0.3333, 0.6667, 0.1105], ["Ga", 0.3333, 0.1667, 0.1105], ["Ga", 0.5, 0.5, 0.1105], ["Ga", 0.6667, 0.8333, 0.1105], ["Ga", 0.5, 0.0, 0.1105], ["Ga", 0.6667, 0.3333, 0.1105], ["Ga", 0.8333, 0.6667, 0.1105], ["Ga", 0.8333, 0.1667, 0.1105], ["N", 0.1667, 0.6667, 0.1241], ["N", 0.3333, 1.0, 0.1241], ["N", 0.1667, 0.1667, 0.1241], ["N", 0.3333, 0.5, 0.1241], ["N", 0.5, 0.8333, 0.1241], ["N", 0.5, 0.3333, 0.1241], ["N", 0.6667, 0.6667, 0.1241], ["N", 0.8333, 1.0, 0.1241], ["N", 0.6667, 0.1667, 0.1241], ["N", 0.8333, 0.5, 0.1241], ["N", 0.0, 0.8333, 0.1241], ["N", 1.0, 0.3333, 0.1241], ["Ga", 0.1667, 0.6667, 0.1658], ["Ga", 0.3333, 1.0, 0.1658], ["Ga", 0.1667, 0.1667, 0.1658], ["Ga", 0.3333, 0.5, 0.1658], ["Ga", 0.5, 0.8333, 0.1658], ["Ga", 0.5, 0.3333, 0.1658], ["Ga", 0.6667, 0.6667, 0.1658], ["Ga", 0.8333, 1.0, 0.1658], ["Ga", 0.6667, 0.1667, 0.1658], ["Ga", 0.8333, 0.5, 0.1658], ["Ga", 0.0, 0.8333, 0.1658], ["Ga", 1.0, 0.3333, 0.1658], ["N", 0.0, 0.5, 0.1794], ["N", 0.1667, 0.8333, 0.1794], ["N", 0.0, 0.0, 0.1794], ["N", 0.1667, 0.3333, 0.1794], ["N", 0.3333, 0.6667, 0.1794], ["N", 0.3333, 0.1667, 0.1794], ["N", 0.5, 0.5, 0.1794], ["N", 0.6667, 0.8333, 0.1794], ["N", 0.5, 0.0, 0.1794], ["N", 0.6667, 0.3333, 0.1794], ["N", 0.8333, 0.6667, 0.1794], ["N", 0.8333, 0.1667, 0.1794], ["Ga", 0.0, 0.5, 0.221], ["Ga", 0.1667, 0.8333, 0.221], ["Ga", 0.0, 0.0, 0.221], ["Ga", 0.1667, 0.3333, 0.221], ["Ga", 0.3333, 0.6667, 0.221], ["Ga", 0.3333, 0.1667, 0.221], ["Ga", 0.5, 0.5, 0.221], ["Ga", 0.6667, 0.8333, 0.221], ["Ga", 0.5, 0.0, 0.221], ["Ga", 0.6667, 0.3333, 0.221], ["Ga", 0.8333, 0.6667, 0.221], ["Ga", 0.8333, 0.1667, 0.221], ["N", 0.1667, 0.6667, 0.2347], ["N", 0.3333, 1.0, 0.2347], ["N", 0.1667, 0.1667, 0.2347], ["N", 0.3333, 0.5, 0.2347], ["N", 0.5, 0.8333, 0.2347], ["N", 0.5, 0.3333, 0.2347], ["N", 0.6667, 0.6667, 0.2347], ["N", 0.8333, 1.0, 0.2347], ["N", 0.6667, 0.1667, 0.2347], ["N", 0.8333, 0.5, 0.2347], ["N", 0.0, 0.8333, 0.2347], ["N", 1.0, 0.3333, 0.2347], ["H", 0.3333, 1.0, 0.2564], ["H", 0.1667, 0.1667, 0.2564], ["H", 0.3333, 0.5, 0.2564], ["H", 0.5, 0.8333, 0.2564], ["H", 0.6667, 0.6667, 0.2564], ["H", 0.6667, 0.1667, 0.2564], ["H", 0.8333, 0.5, 0.2564], ["H", 0.0, 0.8333, 0.2564], ["H", 1.0, 0.3333, 0.2564], ["O", 0.4952, 0.9947, 0.6378], ["O", 0.1297, 0.2787, 0.7996], ["O", 0.3531, 0.9545, 0.7328], ["O", 0.0035, 0.4922, 0.6356], ["O", 0.4136, 0.9497, 0.8668], ["O", 0.8494, 0.8456, 0.8999], ["Pr", 0.9398, 0.5745, 0.6796], ["Al", 0.981, 0.1533, 0.9466], ["O", 0.9786, 0.0172, 0.6333], ["Pr", 0.7053, 0.7221, 0.6696], ["O", 0.2444, 0.0924, 0.8146], ["O", 0.1912, 0.8304, 0.9622], ["Al", 0.2085, 0.6905, 0.9484], ["O", 0.2776, 0.5827, 0.8405], ["O", 0.13, 0.2976, 0.9606], ["O", 0.5774, 0.2353, 0.7781], ["O", 0.6624, 0.7631, 0.7188], ["Al", 0.5036, 0.6751, 0.9476], ["O", 0.921, 0.8441, 0.818], ["Pr", 0.8784, 0.7308, 0.8612], ["Pr", 0.0177, 0.8443, 0.9314], ["O", 0.1562, 0.662, 0.7905], ["O", 0.1112, 0.1639, 0.8534], ["Al", 0.8139, 0.9771, 0.8954], ["Pr", 0.3361, 0.0876, 0.7707], ["Pr", 0.9036, 0.0388, 0.8182], ["O", 0.5243, 0.0174, 0.9633], ["Pr", 0.9678, 0.7009, 0.7908], ["O", 0.5323, 0.54, 0.6362], ["O", 0.9234, 0.641, 0.9031], ["Al", 0.1797, 0.1974, 0.7056], ["O", 0.5004, 0.5258, 0.9631], ["O", 0.9684, 0.1403, 0.9085], ["O", 0.1274, 0.2004, 0.7404], ["O", 0.8307, 0.659, 0.9588], ["O", 0.3934, 0.3565, 0.7694], ["O", 0.6122, 0.906, 0.6779], ["O", 0.4164, 0.7265, 0.7155], ["O", 0.8561, 0.9972, 0.7697], ["Pr", 0.6859, 0.148, 0.667], ["Pr", 0.0315, 0.4386, 0.8123], ["Al", 0.1507, 0.4872, 0.6483], ["O", 0.3082, 0.6255, 0.6347], ["O", 0.351, 0.6746, 0.9622], ["O", 0.6788, 0.9885, 0.9127], ["Pr", 0.3308, 0.3637, 0.931], ["O", 0.7945, 0.3544, 0.8999], ["Al", 0.4873, 0.1459, 0.9475], ["O", 0.0336, 0.1786, 0.685], ["O", 0.8238, 0.1353, 0.9617], ["O", 0.9895, 0.0087, 0.9603], ["O", 0.037, 0.6434, 0.8453], ["O", 0.0955, 0.8639, 0.7507], ["Al", 0.2235, 0.2335, 0.8236], ["Pr", 0.5988, 0.4271, 0.8092], ["O", 0.8395, 0.4662, 0.7989], ["Pr", 0.7636, 0.3992, 0.747], ["Al", 0.5807, 0.123, 0.8055], ["O", 0.2426, 0.7392, 0.9123], ["Al", 0.329, 0.9161, 0.9002], ["O", 0.6304, 0.5138, 0.6947], ["Pr", 0.6818, 0.1502, 0.8755], ["O", 0.4696, 0.085, 0.9128], ["O", 0.4709, 0.3473, 0.8974], ["O", 0.8835, 0.2775, 0.7598], ["O", 0.9919, 0.5538, 0.7323], ["Al", 0.5889, 0.8713, 0.7149], ["O", 0.6359, 0.3051, 0.9594], ["Pr", 0.0223, 0.3486, 0.7193], ["O", 0.1393, 0.5235, 0.6836], ["Pr", 0.3551, 0.7983, 0.6676], ["O", 0.2066, 0.0585, 0.6998], ["O", 0.6505, 0.3118, 0.6395], ["O", 0.7863, 0.0124, 0.8609], ["Pr", 0.2854, 0.7858, 0.8316], ["O", 0.1896, 0.8133, 0.6346], ["O", 0.2315, 0.4787, 0.7509], ["Al", 0.0613, 0.2515, 0.8775], ["O", 0.8654, 0.6952, 0.6389], ["O", 0.3872, 0.3531, 0.8365], ["O", 0.6387, 0.8353, 0.9622], ["O", 0.4194, 0.9707, 0.7994], ["O", 0.3303, 0.3552, 0.6985], ["Pr", 0.8679, 0.837, 0.7407], ["O", 0.1629, 0.7881, 0.6931], ["Pr", 0.7095, 0.4798, 0.9233], ["Pr", 0.0318, 0.52, 0.8888], ["O", 0.7459, 0.6062, 0.7628], ["O", 0.6676, 0.0258, 0.734], ["O", 0.8115, 0.338, 0.6984], ["O", 0.3489, 0.1693, 0.9599], ["O", 0.9163, 0.7995, 0.693], ["Pr", 0.0973, 0.9256, 0.6577], ["O", 0.1449, 0.3321, 0.635], ["O", 0.6561, 0.5837, 0.8471], ["O", 0.204, 0.3928, 0.8937], ["O", 0.8531, 0.1701, 0.636], ["O", 0.4798, 0.6136, 0.9136], ["Pr", 0.4772, 0.5337, 0.7296], ["O", 0.7212, 0.0941, 0.801], ["O", 0.2937, 0.1474, 0.6369], ["O", 0.9669, 0.3166, 0.858], ["O", 0.5804, 0.2171, 0.8368], ["Al", 0.7722, 0.0944, 0.7643], ["Pr", 0.4714, 0.3448, 0.6615], ["Al", 0.1939, 0.9164, 0.7183], ["O", 0.1962, 0.9597, 0.895], ["Al", 0.6612, 0.9969, 0.9486], ["O", 0.0539, 0.5371, 0.9577], ["Pr", 0.2283, 0.6963, 0.7432], ["Al", 0.0049, 0.1723, 0.6486], ["Pr", 0.4332, 0.5417, 0.8665], ["Pr", 0.3643, 0.1527, 0.8659], ["Al", 0.2205, 0.3284, 0.7663]]}, "definitions": "The barrier for holes is the channel's valence edge less the insulator's, and that for electrons is the insulator's conduction edge less the channel's. By our own rule, the glass's valence edge passes over one filled level for every 20 anions, which in oxides usually puts it 0.2 to 0.7 eV under the highest, and with nitrogen can put it further. Its conduction edge passes over up to as many empty levels that are spread over fewer than ten atoms.", "run_times": ["r²SCAN and HSE06 on the channel's crystal in our DFT code (4 atoms): 11 s on 16 vCPUs (Intel Xeon).", "melt, quench and vibrations of the glass with PET-MAD, 6 runs (100 atoms): 1,958 to 5,308 s each on 4 vCPUs (AMD EPYC).", "r²SCAN relaxation of the glass in our DFT code, 6 runs (100 atoms): 185 to 759 s each on 16 vCPUs (AMD EPYC, Intel Xeon).", "levels of the glass in our DFT code, once with HSE06 and twice with dielectric-dependent PBE0, 6 runs (100 atoms): 222 to 476 s each on 16 vCPUs (AMD EPYC, Intel Xeon).", "melt and quench of the insulator on the channel with PET-MAD, 10 runs (282 atoms): 1,151 to 1,733 s each on 16 vCPUs (AMD EPYC).", "r²SCAN relaxation of the stack in our DFT code, 10 runs (372 atoms): 466 to 1,408 s each on 16 vCPUs (AMD EPYC, Intel Xeon)."]}